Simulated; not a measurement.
{"formula": "CrCoNi14", "space_group": "Amm2", "property": "Bader charges", "method": {"name": "r²SCAN, with Bader's analysis of the density", "program": "our DFT code", "known_error": "In our tests on over 100 crystals, our DFT code's and VASP's mean charges of an element differed by 0.01 e in the median, and by about 0.3 e at most, in perchlorates, where our DFT code's match a calculation with all the electrons."}, "notes": ["Sites are numbered by element in the order of the structure's list, and are given only where an element's atoms differ by 0.05 e or more.", "A Bader charge is not an oxidation state: in a salt it's usually smaller, and in an alloy it also counts how the atoms share the space.", "Our own script averages the atoms' charges, and gives any maximum of the density on a bond between two like atoms of a non-metal or metalloid to those atoms.", "Electrons between the atoms, as in an electride, count as an atom's unless the density has a maximum there.", "The remaining notes are on the crystal's structure and ground state.", "r²SCAN puts the magnetic metals Cr, Fe and Co too low in energy beside many of their compounds, so one that has been made can seem unstable, most of all where that element is among its competing phases.", "r²SCAN can give a metal moments that are too large, or that the real one lacks, and can choose the wrong order."], "structure": {"cell": {"a": 8.094, "b": 4.942, "c": 8.562}, "sites": [["Cr", "2a", 0, 0, 0], ["Co", "2a", 0, 0, 0.4994], ["Ni", "2b", 0.5, 0, 0.1693], ["Ni", "2b", 0.5, 0, 0.6685], ["Ni", "4c", 0.2522, 0, 0.8359], ["Ni", "4c", 0.2472, 0, 0.3368], ["Ni", "4d", 0, 0.249, 0.7494], ["Ni", "4e", 0.5, 0.2507, 0.9176], ["Ni", "8f", 0.2513, 0.2509, 0.0859]], "relaxed_in": "r²SCAN", "starting_structure": "a calculated one from the Alexandria database"}, "values": {"mean_charges_e": {"Cr": 0.78, "Co": 0.06, "Ni": -0.06}, "charges_of_unlike_sites_e": {"Ni1": -0.02, "Ni2": 0.0, "Ni3": -0.06, "Ni4": 0.02, "Ni5": -0.18, "Ni6": -0.02, "Ni7": -0.09}, "mean_basin_volumes_Å3": {"Cr": 9.6, "Co": 10.7, "Ni": 10.8}}, "ground_state": {"method": "r²SCAN", "program": "our DFT code", "energy_above_hull_meV_per_atom": 49, "magnetic_order": "ferromagnetic"}, "run_times": {"this_property": ["Our DFT code, r²SCAN single point with Bader charges (16 atoms, 1,296 k-points, spin-polarised): 12 min on 16 vCPUs (Intel Xeon)."]}}